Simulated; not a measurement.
{"formula": "BaZn(SO4)2", "space_group": "P-3", "property": "lattice thermal conductivity", "of": {"temperature_K": 300}, "method": {"name": "the phonons' Boltzmann equation with three-phonon, four-phonon and isotope scattering, and wave-like tunnelling between branches, on forces from r²SCAN", "program": "The DFT code, phono3py 4.13 and FourPhonon 1.3, with our own scripts for the force constants", "known_error": "In our test of r²SCAN near 300 K on 44 crystals that are bonded in three dimensions, it lay typically 13% above single crystals' measured values and 50% above polycrystals', and one in ten was off by a factor of 2."}, "notes": ["The crystal is taken as perfectly ordered, and any mixing of its elements on one kind of site, as in a solid solution, would usually lower the conductivity, and greatly if their masses differ widely.", "The conductivity is a mean over directions, for the perfect lattice as it is at 0 K, whether or not that survives to this temperature.", "The force constants were fitted to the forces in 118 randomly displaced supercells, with Born charges found by perturbation theory with r²SCAN.", "The strongest bonds set the cubic forces' share, which says little of a loosely held atom.", "The carriers' medians are weighted by the heat that each mode carries, and that of the free path needn't be the product of the other two. These medians follow whichever modes still carry the heat, so more scattering can raise them.", "Branches are counted from the lowest at each wavevector.", "The phonons' mesh has 847 wavevectors, and a listed mode's share of the heat is that of all its equivalent wavevectors together. The modes nearest Γ also stand for the longer waves that the mesh misses, so their shares, and those of the lowest frequencies, depend on the mesh.", "Tunnelling between branches is in the conductivity, and is left out of the shares of the heat and of the medians.", "An element's sites are numbered in the order in which the structure lists them.", "Wavevectors q are in the reciprocal axes of the conventional cell.", "The remaining notes are on the crystal's structure and ground state.", "The gap in r²SCAN is typically 20 to 30% too narrow, by our tests."], "structure": {"cell": {"a": 4.948, "c": 7.542}, "sites": [["Ba", "1a", 0, 0, 0], ["Zn", "1b", 0, 0, 0.5], ["S", "2d", "1/3", "2/3", 0.2684], ["O", "2d", "1/3", "2/3", 0.0711], ["O", "6g", 0.0791, 0.3592, 0.3278]], "relaxed_in": "r²SCAN", "starting_structure": "a calculated one from the Alexandria database"}, "values": {"conductivity_W_per_m_K": 1.7, "conductivity_by_axis_W_per_m_K": {"a": 1.9, "b": 1.9, "c": 1.4}, "isotopically_pure_conductivity_W_per_m_K": 1.7, "conductivity_in_100_nm_grains_W_per_m_K": 1.5, "conductivity_by_axis_within_one_100_nm_grain_W_per_m_K": {"a": 1.6, "b": 1.6, "c": 1.2}, "frequency_below_which_heat_is_carried_in_100_nm_grains_cm-1": {"50%": 64, "90%": 176}, "percent_of_heat_by_the_lowest_three_branches_in_100_nm_grains": 65, "lattice_thermal_diffusivity_mm2_per_s": 0.83, "isochoric_heat_capacity_MJ_per_m3_K": 2.08, "heat_carriers": {"median_free_path_nm": 10, "median_speed_km_per_s": 2.4, "median_lifetime_ps": 3.5, "percent_of_heat_capacity_that_carries_half_the_heat": 1.1}, "frequency_below_which_heat_is_carried_cm-1": {"50%": 55, "90%": 164}, "percent_of_heat_by_frequency_cm-1": {"0 to 25": 15, "25 to 50": 30, "50 to 75": 21, "75 to 100": 10, "100 to 125": 7, "125 to 150": 5, "150 to 175": 4, "175 to 200": 2, "200 to 225": 1, "over 225": 5}, "percent_of_heat_by_branch": {"1": 22, "2": 24, "3": 25, "4": 4, "5": 5, "6": 2, "7 to 36": 18}, "modes_that_carry_the_most_heat": [{"branch": 3, "at": "q = (1/11, 0, 0)", "equivalent_wavevectors": 6, "frequency_cm-1": 33, "speed_km_per_s": 4.6, "lifetime_ps": 16, "percent_of_heat": 7.8}, {"branch": 2, "at": "q = (1/11, 0, 0)", "equivalent_wavevectors": 6, "frequency_cm-1": 21, "speed_km_per_s": 2.9, "lifetime_ps": 28, "percent_of_heat": 5.3}, {"branch": 1, "at": "q = (1/11, 0, 0)", "equivalent_wavevectors": 6, "frequency_cm-1": 20, "speed_km_per_s": 2.7, "lifetime_ps": 18, "percent_of_heat": 3.1}, {"branch": 3, "at": "q = (0, 0, 1/7)", "equivalent_wavevectors": 2, "frequency_cm-1": 29, "speed_km_per_s": 4.6, "lifetime_ps": 18, "percent_of_heat": 2.8}, {"branch": 1, "at": "q = (0, 1/11, 1/7)", "equivalent_wavevectors": 6, "frequency_cm-1": 25, "speed_km_per_s": 2.5, "lifetime_ps": 20, "percent_of_heat": 2.4}, {"branch": 2, "at": "q = (1/11, 0, 1/7)", "equivalent_wavevectors": 6, "frequency_cm-1": 28, "speed_km_per_s": 2.8, "lifetime_ps": 14, "percent_of_heat": 2.2}, {"branch": 3, "at": "q = (0, 1/11, 1/7)", "equivalent_wavevectors": 6, "frequency_cm-1": 45, "speed_km_per_s": 4.4, "lifetime_ps": 5.4, "percent_of_heat": 2.1}, {"branch": 1, "at": "q = (1/11, 0, 1/7)", "equivalent_wavevectors": 6, "frequency_cm-1": 25, "speed_km_per_s": 2.5, "lifetime_ps": 17, "percent_of_heat": 2.0}], "heat_capacity_weighted_anharmonic_linewidth_percent_of_frequency": 3.8, "cubic_forces_at_classical_thermal_displacements_percent_of_harmonic": 13, "four_phonon_percent_of_heat_carrying_phonons_scattering": 15, "tunnelling_percent_of_conductivity": 17}, "ground_state": {"method": "r²SCAN", "program": "dft", "energy_above_hull_meV_per_atom": 9, "magnetic_order": "none"}, "notes_on_the_results": {"notes": ["The conductivity would be 18% higher without four-phonon scattering, and unchanged in the relaxation-time approximation.", "Our own correction for the longest sound waves, which phono3py's mesh samples poorly, gives 12% of the conductivity.", "The grains' walls are taken to scatter every phonon. The conductivity in grains includes 0.29 W/(m K) of tunnelling, which was calculated again with the walls' scattering added to the modes' widths. The values by axis within one grain include tunnelling.", "Tunnelling isn't calculated again for the mean values without four-phonon scattering and with one isotope of each element, but is held at 0.29 W/(m K).", "By the fitted force constants, the lowest optical mode at Γ is 89 cm⁻¹, moving the atoms mostly perpendicular to c, with 53% of its kinetic energy on Ba, 24% on Zn and 19% on O (18% on O2); and the lowest mode of the waves that double the cell, at A, is 51 cm⁻¹, moving the atoms mostly perpendicular to c, with 70% of its kinetic energy on Ba and 22% on O (14% on O2). A mode can be low because its atoms are heavy, so these shares needn't show which atom is held most loosely.", "A separate calculation of its harmonic spectrum, by frozen waves, found no imaginary mode at its own wavevectors."]}, "run_times": {"this_property": ["Drawing of randomly displaced supercells: 2 s on 4 vCPUs (AMD EPYC).", "r²SCAN single point, 74 runs: from 10 s (36 atoms, 6 k-points) to 21 s (48 atoms, 2×2×2 k-mesh) on 4 vCPUs (AMD EPYC), summing to 19 min.", "r²SCAN single point, 48 runs (60 atoms): from 6 s (6 k-points) to 11 s (2×2×2 k-mesh) on 16 vCPUs (AMD EPYC), summing to 6.8 min.", "r²SCAN DFPT permittivity and Born charges with their ground state (12 atoms, 75 k-points, further k-points of its own for the field's response): 10 s on 16 vCPUs (AMD EPYC).", "phono3py and FourPhonon, phonon Boltzmann transport with three-phonon scattering and randomly sampled four-phonon processes, after a fit of force constants to given forces (12 atoms, 847 three-phonon q-points): 6.3 min on 16 vCPUs (AMD EPYC).", "Together these used 4.8 vCPU-hours."]}}